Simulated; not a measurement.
{"formula": "NaEuAsS4", "space_group": "Ama2", "property": "magnetic ordering temperature, exchange couplings and magnons", "method": {"name": "r²SCAN+U (U = 5.4 eV on Eu) linear response, with a classical Monte Carlo", "program": "The DFT code and UppASD 6.0.2", "known_error": "It gave 0.5 to 2.9 times the measured one, and came within a quarter for none."}, "notes": ["The spins are turned slightly, with all the electrons free to relax, and the energy is mapped on E = −Σ J e·e over pairs of unit vectors, so a positive J favours parallel spins.", "The magnons are from linear spin-wave theory without anisotropy.", "The Curie–Weiss temperature is much rougher than an ordering temperature, and can have the wrong sign where couplings compete.", "A coupling's neighbours are the number of such pairs that an atom of its first site has, on average.", "With the same couplings, quantum spins S would have mean-field and Curie–Weiss temperatures (S + 1)/S times as large as these classical ones.", "The model leaves out the spins' dipolar energy, which matters where they order at a few kelvin.", "With a U the couplings and magnons may still be too strong. Classical spins order too low, which can hide that in the temperature.", "The remaining notes are on the crystal's structure and ground state.", "r²SCAN can make the volume of a compound of divalent Eu 5% too small.", "r²SCAN puts europium's filled 4f states too high, so the real gap may be much wider than r²SCAN's.", "r²SCAN can choose the wrong magnetic order, or give one to a crystal that really has none."], "structure": {"cell": {"a": 9.979, "b": 9.964, "c": 6.784}, "sites": [["Na", "4b", 0.25, 0.1871, 0], ["Eu", "4a", 0, 0, 0.449], ["As", "4b", 0.25, 0.2836, 0.4741], ["S", "4b", 0.25, 0.0892, 0.6277], ["S", "4b", 0.25, 0.4353, 0.7102], ["S", "8c", 0.0688, 0.2847, 0.2927]], "relaxed_in": "r²SCAN", "starting_structure": "a measured one from the Crystallography Open Database"}, "values": {"neel_temperature_K": 1.8, "mean_field_temperature_K": 2.4, "curie_weiss_temperature_K": -0.76, "model_keeps_the_order": true, "magnon_bandwidth_meV": 0.25, "fastest_magnon_speed_km_per_s": 0.091, "slowest_magnon_speed_km_per_s": 0.06, "mean_spins_with_what_they_induce_μB": {"Eu": 7.0}, "chief_couplings": [{"pair": "Eu–Eu", "distance_Å": 4.99, "neighbours": 2, "spins": "parallel", "J_meV": 0.1}, {"pair": "Eu–Eu", "distance_Å": 6.03, "neighbours": 4, "spins": "opposed", "J_meV": -0.08}, {"pair": "Eu–Eu", "distance_Å": 6.78, "neighbours": 2, "spins": "parallel", "J_meV": -0.01}, {"pair": "Eu–Eu", "distance_Å": 7.82, "neighbours": 8, "spins": "opposed", "J_meV": -0.01}]}, "ground_state": {"method": "r²SCAN", "program": "dft", "energy_above_hull_meV_per_atom": 14, "magnetic_order": "antiferromagnetic"}, "notes_on_the_results": {"notes": ["Europium's couplings are weak, so they can be sensitive to the PAW data, to the U, and to the orbitals on which that acts, which here are orthogonalised pseudo-atomic ones.", "In this calculation it is an insulator.", "All of one atom's couplings add up to: Eu +0.62 meV. In such a sum each counts as positive where it favours this order. The model fades them out between 7 and 14 Å, and each sum is of the faded ones, though the chief couplings are given whole. In the model, parallel spins lie 0.41 meV per spin above this order, with the structure held.", "In the model this order is stable against every small turn, so no spiral, canting or other order lies lower.", "The response is on a k-mesh of 45 points, with a smearing of 0.05 eV."]}, "run_times": {"this_property": ["r²SCAN+U single point (28 atoms, 24 k-points, spin-polarised, light settings): 15 s on 16 vCPUs (AMD EPYC).", "r²SCAN+U single point with exchange couplings (28 atoms, 45 k-points, spin-polarised): 8.5 min on 16 vCPUs (Intel Xeon).", "UppASD, classical Heisenberg Monte Carlo temperature scan with the model's ground state and spin waves (4 spins and 132 couplings per cell, supercells of some thousands of spins): 2.0 min on 2 vCPUs (AMD EPYC).", "Together these used 2.4 vCPU-hours."]}}